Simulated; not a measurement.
{"formula": "LaTi2Al20", "space_group": "Fd-3m", "property": "relaxed structure and ground state", "method": {"name": "PBEsol", "program": "dft", "in_general": "The crystal is relaxed with density functional theory in a plane-wave PAW code, using PBEsol, a GGA functional, with spin. DFT starts from a learned potential's guess (PET-MAD or PET-OMat) where that lies near the starting structure, and from the starting structure too where the guess goes far. A few collinear magnetic orders are tried wherever a moment survives, and the relaxation keeps the starting symmetry unless such an order lowers it. All this is at 0 K, for perfectly ordered crystals, without zero-point energy, spin–orbit coupling, a Hubbard U or long-range dispersion forces."}, "structure": {"origin_choice": 2, "cell": {"a": 14.642}, "sites": [["La", "8a", 0.125, 0.125, 0.125], ["Ti", "16d", 0.5, 0.5, 0.5], ["Al", "16c", 0, 0, 0], ["Al", "48f", 0.4873, 0.125, 0.125], ["Al", "96g", 0.0591, 0.0591, 0.3258]], "relaxed_in": "PBEsol", "starting_structure": "a measured one from the Crystallography Open Database", "before_relaxation": {"space_group": "Fd-3m", "origin_choice": 2, "cell": {"a": 14.771}, "sites": [["La", "8a", 0.125, 0.125, 0.125], ["Ti", "16d", 0.5, 0.5, 0.5], ["Al", "16c", 0, 0, 0], ["Al", "48f", 0.4871, 0.125, 0.125], ["Al", "96g", 0.0591, 0.0591, 0.3256]]}}, "values": {"volume_Å3_per_atom": 17.06, "density_g_per_cm3": 3.28, "formation_energy_eV_per_atom": -0.249, "band_gap_eV": 0.0, "magnetic_order": "none"}, "measured": ["Measured at 298 K: a = 14.771 Å (Kangas et al., Journal of Solid State Chemistry, 2012; COD 1562862). The relaxed volume is 2.6% smaller. In the measured cell, the relaxed fractional coordinates put every atom within 0.01 Å of its measured place."], "notes_on_the_results": {"notes": ["Relaxed LaTi₂Al₂₀: space group Fd-3m, 46 atoms in the primitive cell, 17.06 Å³ per atom, 3.28 g/cm³", "Neighbours: La has 16 Al (4 at 3.17 and 12 at 3.24 Å). Ti has 12 Al (6 at 2.60 and 6 at 2.83 Å) [icosahedron]. Al1 has 12 Al at 3.13 Å and 2 La at 3.17 Å. Al2 has 2 Ti at 2.60 Å and 10 Al (2 at 2.73, 4 at 2.85 and 4 at 2.87 Å). Al3 has 10 Al at 2.73 to 3.13 Å, 1 Ti at 2.83 Å and 1 La at 3.24 Å.", "Formation energy: −0.249 eV per atom, from double hcp La (space group P6_3/mmc), ω-Ti (space group P6/mmm; PBEsol puts this form 14 meV per atom lower than hcp Ti) and fcc Al (space group Fm-3m).", "Magnetism: no moments survive from a start with parallel spins.", "Band gap (PBEsol): none, so it is a metal. The density of states at the Fermi level, averaged over about 0.1 eV, is 0.35 per eV per atom."]}, "run_times": {"this_calculation": ["The learned potential PET-MAD, first guess at the structure, which DFT may not use (46 atoms): 7 s on 4 vCPUs (AMD EPYC).", "PBEsol single point, 2 runs (46 atoms): 14 s (4×4×4 k-mesh, light settings) and 39 s (16 k-points, spin-polarised) on 4 vCPUs (AMD EPYC).", "PBEsol single point, 2 runs (46 atoms): 6 s (4×4×4 k-mesh, spin-polarised, light settings) and 14 s (5×5×5 k-mesh) on 16 vCPUs (AMD EPYC).", "PBEsol relaxation (46 atoms, 4×4×4 k-mesh, 4 steps): 13 s on 16 vCPUs (AMD EPYC).", "PBEsol single point with band energies (46 atoms, 4×4×4 k-mesh, bands at 32 k-points): 14 s on 16 vCPUs (AMD EPYC).", "Together these used 17 vCPU-minutes."]}}